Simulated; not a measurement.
{"formula": "La2CuAu4Al3", "space_group": "P-4m2", "property": "Mössbauer parameters", "of": {"nucleus": "197Au"}, "method": {"name": "r²SCAN", "program": "dft", "known_error": "Those of linear gold(I) were 11 to 38% too small, and those of square-planar gold(III) up to 1.9 mm/s off, most of all where the measured one is near zero."}, "notes": ["Spin–orbit coupling is left out, which can move the gradients at and beside Au. In our tests it moved some heavy elements' by next to nothing, and Bi's in Bi₂Se₃ by over half.", "Where the asymmetry is near 1, the signs and Vzz's axis say little.", "The line was fitted to shifts from −1.47 to +2.45 mm/s, so one outside that range may be further off."], "caution": "Some of these results are doubtful; see the notes after them.", "structure": {"cell": {"a": 4.482, "c": 10.245}, "sites": [["La", "2g", 0, 0.5, 0.2424], ["Cu", "1a", 0, 0, 0], ["Au", "1c", 0.5, 0.5, 0.5], ["Au", "1d", 0, 0, 0.5], ["Au", "2g", 0, 0.5, 0.8736], ["Al", "1b", 0.5, 0.5, 0], ["Al", "2g", 0, 0.5, 0.6279]], "relaxed_in": "r²SCAN", "starting_structure": "a calculated one from the Alexandria database"}, "values": {"sites": {"Au1": {"isomer_shift_mm_per_s": null, "quadrupole_splitting_mm_per_s": -0.8, "Vzz_1e21_V_per_m2": -7.51, "asymmetry": 0, "Vzz_axis": "along c"}, "Au2": {"isomer_shift_mm_per_s": null, "quadrupole_splitting_mm_per_s": -1.17, "Vzz_1e21_V_per_m2": -11.0, "asymmetry": 0, "Vzz_axis": "along c"}, "Au3": {"isomer_shift_mm_per_s": null, "quadrupole_splitting_mm_per_s": 2.04, "Vzz_1e21_V_per_m2": 17.3, "asymmetry": 0.85, "Vzz_axis": "at right angles to c"}}}, "ground_state": {"method": "r²SCAN", "program": "dft", "energy_above_hull_meV_per_atom": 41, "magnetic_order": "none"}, "notes_on_the_results": {"notes": ["The parameters are for atoms at rest. Velocities are for the γ ray of 77.3 keV. The splitting has the sign of eQVzz, for the ground level's tabulated quadrupole moment Q of +547 mb (Stone, IAEA, INDC(NDS)-0833, 2021). A site's number counts its element's sites in the structure's order.", "At Au1 the isomer shift comes out as +4.33 mm/s.", "At Au1, a coarser mesh of k-points changes the quadrupole splitting by 0.07 mm/s.", "At Au2 the isomer shift comes out as +4.31 mm/s.", "At Au2, a coarser mesh of k-points changes the quadrupole splitting by 0.08 mm/s.", "At Au3 the isomer shift comes out as +5.31 mm/s.", "By Löwdin's projections in the DFT code, Au1's d orbitals hold 9.59 electrons, and dxy + dx²−y² − (dxz + dyz)/2 − dz² is +0.01, with z along the axis of Vzz; Au2's d orbitals hold 9.59 electrons, and dxy + dx²−y² − (dxz + dyz)/2 − dz² is +0.02, with z along the axis of Vzz; Au3's d orbitals hold 9.58 electrons, and dxy + dx²−y² − (dxz + dyz)/2 − dz² is −0.04, with z along the axis of Vzz. These counts move charge from anions to cations, so they compare only between sites with like neighbours, and to about 0.03 electron. A positive imbalance makes Vzz more positive, but uneven p orbitals, which aren't counted, often outweigh it.", "The isomer shift is against a source in Pt, from the density at the nucleus by a straight line that is fitted to the measured shifts of 12 sites. It misses those by nearly a fifth of their range, so the shift isn't given as a value."]}, "run_times": {"this_property": ["r²SCAN single point with electric field gradients (10 atoms, 1,960 k-points): 2.7 min on 4 vCPUs (Intel Xeon).", "r²SCAN single point with electric field gradients on a coarser k-mesh as a check (10 atoms, 968 k-points): 42 s on 4 vCPUs (Intel Xeon).", "r²SCAN single point (10 atoms, 432 k-points): 41 s on 4 vCPUs (AMD EPYC).", "Together these used 16 vCPU-minutes."]}}